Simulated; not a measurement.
{"material": "amorphous SiO₂/largely crystalline HfO₂ with an oxide layer of 50% Ca and 50% Sn", "family": "dipole layers between amorphous silica and largely crystalline hafnia", "design": {"dopant": "Sn", "codopant": "Ca", "share": 50}, "added_cations_1e14_per_cm2": {"Ca": 3.63, "Sn": 3.63}, "method": "Learned potentials made this structure. NEP89 quenched the two films, and PET-MAD relaxed them, and then, with every mass set to 25 u, melted the middle of the stack at 5000 K, held it at 3200 K for 4.5 ps, cooled it to 1400 K in 9 ps and then to 100 K, and relaxed it. r²SCAN at 500 eV (PAW, Γ point, dipole correction) then relaxed it for up to 12 steps, towards 0.12 eV/Å. Atoms tagged 0 stayed where the potentials put them, and those tagged 2 moved as one body. The undoped stacks' and crystalline oxides' values were calculated beforehand in the DFT code, with the same PAW files. A threshold shift is the vacuum step of a blank, which is the same stack with a layer of HfO₂, less this stack's.", "check_against_measurements": "This method missed its check: for six elements, differences between mean shifts were 0.32 V off, where 0.25 was allowed and predicting no change gives 0.44. That supports a large change's direction, and not its size. The other quantities are unchecked. No measured shift was compared for Ca. No measured shift was compared for Sn.", "limits": "There is no silicon channel, gate metal or fixed charge, and the layer was put at the interface by hand. The potentials have no explicit long-range electrostatics. PET-MAD's energies favour large dipoles more than r²SCAN's do, so it probably exaggerates differences between layers. The slab's free faces can set its gap. The melt's height is fixed by an assumed volume for each oxide, which the added thickness mostly repeats.", "note": "This is one small glass. Its step scatters from glass to glass by 0.6 to 1.2 V, depending on the layer, so only the mean of many is a prediction. A state's shares are as the DFT code divides it among the atoms, and another division would give other shares.", "zero_of_the_shifts": "The blank only adds HfO₂ to HfO₂, which should shift nothing, yet its vacuum step lies 0.26 ± 0.05 V from that of the stack with no layer, for an unknown cause. So the zero of these shifts is unsure by about that much, and those from the blank were mostly more negative than the measured ones.", "threshold_shift_of_all_cells_V": {"mean": -0.522, "standard_error": 0.074, "cells": 123, "mean_from_the_stack_with_no_layer": -0.273}, "r2SCAN": {"vacuum_step_hafnia_less_silica_eV": -0.75, "slab_gap_eV": 3.134, "highest_filled_state_shares": {"Si": 0.04, "O": 0.94, "Hf": 0.0, "Ca": 0.01, "Sn": 0.0}, "lowest_empty_state_shares": {"Si": 0.04, "O": 0.61, "Hf": 0.03, "Ca": 0.03, "Sn": 0.29}, "threshold_shift_V": -0.646, "largest_force_left_eV_per_angstrom": 0.054, "dopants": {"Ca": {"effective_coordination_number": 4.49, "oxygen_bond_angstrom": 2.361, "share_of_its_oxygens_on_Si": 0.53, "share_of_its_oxygens_on_Hf": 0.47}, "Sn": {"effective_coordination_number": 4.31, "oxygen_bond_angstrom": 1.986, "share_of_its_oxygens_on_Si": 0.47, "share_of_its_oxygens_on_Hf": 0.41}}, "Si_O_Si_bridges": 41, "oxygens_on_one_Si": 13, "O_O_bonds": 0}, "structure_from_the_learned_potentials": {"cell_angstrom": [10.5, 10.5, 29.0], "elements": "Si O O Si O O O O O O O O O O Si O O O O Si O Si O Si O O O Si O O Si O Si Si O O O O O Si O O Si Si Si Si Si O O O O O O Si Si O O O Si Si Si Si O O O O O O Si Si O O O O Hf O O Hf Hf O O Hf O O O O O Hf Hf O O Hf Hf O O Hf O O O O O Hf O O O Hf Hf Hf O O Hf O O O Hf O O O O O O O O Hf O Hf Hf Hf Hf O O O O O O O O Hf Hf Hf Hf O O O O O O O Ca O Ca Ca O O Ca O O Sn Sn O Sn O O Sn", "tags": "10011111001101001000000010101101100110010001010000011001001111001111100122122122222111111222112121112121222112121222112211221121211122121222111111111111111111111111", "positions_angstrom": [[5.529, 5.558, 9.93], [6.033, 1.217, 6.341], [3.886, 8.082, 8.657], [3.136, 5.184, 11.805], [3.006, 10.094, 14.727], [7.968, 9.143, 10.504], [10.124, 4.16, 14.134], [6.566, 4.453, 10.596], [4.447, 2.524, 8.068], [1.002, 2.716, 5.305], [4.094, 5.75, 12.997], [7.339, 2.97, 12.672], [8.086, 0.843, 8.027], [1.281, 7.686, 9.691], [3.244, 1.565, 8.598], [6.092, 9.52, 7.874], [1.781, 6.009, 11.629], [9.304, 9.105, 8.076], [6.905, 5.936, 6.07], [1.547, 9.244, 5.908], [5.449, 5.414, 8.32], [9.769, 4.477, 8.537], [0.288, 3.91, 7.437], [2.596, 6.413, 6.031], [5.388, 10.1, 13.171], [10.462, 9.365, 5.629], [7.145, 1.845, 10.27], [6.982, 0.121, 7.044], [2.551, 4.555, 15.308], [4.026, 5.23, 10.45], [2.14, 1.703, 5.919], [0.265, 2.956, 16.207], [9.971, 10.254, 14.821], [4.805, 9.402, 8.844], [7.857, 9.764, 5.975], [9.007, 3.196, 9.134], [2.926, 8.898, 12.693], [8.753, 5.523, 7.847], [1.642, 5.239, 5.433], [3.426, 2.289, 11.55], [5.622, 3.816, 6.169], [9.032, 7.354, 6.012], [8.516, 5.862, 6.283], [9.777, 2.74, 14.865], [4.952, 2.414, 6.517], [2.036, 8.812, 14.098], [9.152, 8.893, 6.441], [4.192, 6.049, 6.012], [2.104, 0.169, 5.367], [2.278, 7.878, 5.326], [9.487, 4.816, 5.422], [2.812, 1.908, 10.1], [9.573, 0.654, 9.917], [5.515, 5.344, 6.684], [2.284, 7.912, 8.409], [5.192, 9.627, 10.402], [2.138, 6.531, 7.586], [2.01, 1.713, 7.555], [8.448, 1.747, 9.365], [8.924, 9.747, 9.465], [0.555, 6.482, 10.639], [6.535, 2.979, 11.308], [3.814, 0.082, 8.435], [1.738, 9.137, 7.512], [0.154, 5.205, 9.66], [10.192, 1.316, 14.195], [9.781, 6.831, 11.496], [5.01, 2.495, 11.482], [3.787, 10.217, 13.198], [0.465, 4.179, 5.847], [3.65, 2.209, 5.57], [3.169, 1.093, 12.608], [7.313, 10.112, 23.629], [2.065, 3.101, 23.646], [7.602, 8.329, 19.498], [2.065, 10.106, 23.634], [4.508, 6.598, 23.695], [2.383, 8.366, 19.587], [5.937, 3.101, 22.155], [9.752, 3.105, 23.692], [7.312, 3.108, 23.622], [0.692, 10.106, 22.163], [9.754, 6.608, 23.686], [5.058, 6.751, 16.079], [8.704, 10.069, 19.802], [8.745, 3.112, 19.883], [1.055, 1.382, 18.158], [4.95, 3.062, 18.165], [7.591, 4.81, 19.545], [2.064, 6.608, 23.645], [4.508, 3.096, 23.69], [0.694, 3.107, 22.172], [2.361, 4.869, 19.516], [8.731, 6.51, 19.548], [10.077, 4.856, 21.877], [4.961, 10.095, 18.446], [2.101, 8.354, 21.683], [0.958, 10.113, 20.025], [6.195, 10.028, 20.047], [0.953, 3.161, 20.02], [7.349, 8.355, 21.678], [10.273, 6.817, 18.213], [10.076, 8.357, 21.871], [0.971, 6.589, 19.984], [2.104, 4.858, 21.69], [8.607, 8.356, 23.26], [3.357, 1.348, 23.268], [7.624, 1.33, 19.564], [3.478, 6.609, 19.756], [7.351, 4.864, 21.674], [2.401, 1.368, 19.619], [4.508, 10.098, 23.693], [8.991, 8.432, 17.918], [9.754, 10.106, 23.686], [8.604, 1.356, 23.257], [7.348, 1.357, 21.671], [1.025, 8.402, 18.117], [6.193, 6.629, 19.955], [10.076, 1.359, 21.873], [4.821, 1.349, 21.871], [3.772, 8.435, 18.033], [6.307, 4.996, 17.958], [4.826, 4.852, 21.88], [3.356, 8.348, 23.268], [6.181, 3.155, 19.9], [4.901, 6.653, 18.236], [8.604, 4.856, 23.26], [10.204, 10.114, 18.322], [5.938, 10.102, 22.16], [0.907, 4.869, 17.972], [3.468, 3.081, 19.699], [2.222, 7.409, 14.844], [2.101, 1.361, 21.683], [4.824, 8.35, 21.877], [6.284, 8.442, 17.946], [7.314, 6.607, 23.639], [5.593, 3.156, 16.208], [0.695, 6.607, 22.168], [5.943, 6.602, 22.165], [3.36, 4.849, 23.273], [10.175, 3.016, 18.392], [0.164, 10.322, 16.279], [3.518, 10.155, 19.871], [7.588, 5.67, 14.966], [6.217, 1.247, 18.129], [8.726, 4.378, 17.683], [2.721, 3.627, 12.09], [8.24, 2.649, 15.344], [7.244, 7.841, 15.357], [10.183, 6.523, 16.215], [7.009, 1.191, 14.098], [2.035, 1.25, 16.137], [6.994, 7.601, 13.103], [0.501, 9.284, 13.962], [8.32, 5.628, 12.775], [3.711, 1.279, 17.814], [8.413, 9.903, 14.744], [6.323, 8.526, 11.58], [3.716, 6.077, 14.88], [9.033, 1.349, 18.062], [0.701, 4.967, 15.742], [3.78, 4.87, 17.986], [6.073, 6.984, 10.353], [7.255, 4.248, 16.203]]}, "structure_after_r2SCAN": {"cell_angstrom": [10.5, 10.5, 29.0], "elements": "Si O O Si O O O O O O O O O O Si O O O O Si O Si O Si O O O Si O O Si O Si Si O O O O O Si O O Si Si Si Si Si O O O O O O Si Si O O O Si Si Si Si O O O O O O Si Si O O O O Hf O O Hf Hf O O Hf O O O O O Hf Hf O O Hf Hf O O Hf O O O O O Hf O O O Hf Hf Hf O O Hf O O O Hf O O O O O O O O Hf O Hf Hf Hf Hf O O O O O O O O Hf Hf Hf Hf O O O O O O O Ca O Ca Ca O O Ca O O Sn Sn O Sn O O Sn", "tags": "10011111001101001000000010101101100110010001010000011001001111001111100122122122222111111222112121112121222112121222112211221121211122121222111111111111111111111111", "positions_angstrom": [[5.502, 5.582, 9.915], [6.033, 1.217, 6.341], [3.886, 8.082, 8.657], [3.129, 5.214, 11.713], [2.928, 10.017, 14.575], [7.952, 9.151, 10.471], [10.085, 4.237, 13.738], [6.543, 4.476, 10.567], [4.447, 2.524, 8.068], [1.002, 2.716, 5.305], [4.159, 5.82, 12.816], [7.266, 3.028, 12.646], [8.086, 0.843, 8.027], [1.282, 7.705, 9.676], [3.244, 1.565, 8.598], [6.092, 9.52, 7.874], [1.762, 6.03, 11.6], [9.304, 9.105, 8.076], [6.905, 5.936, 6.07], [1.547, 9.244, 5.908], [5.449, 5.414, 8.32], [9.769, 4.477, 8.537], [0.288, 3.91, 7.437], [2.596, 6.413, 6.031], [5.349, 10.112, 13.123], [10.462, 9.365, 5.629], [7.166, 1.857, 10.266], [6.982, 0.121, 7.044], [2.518, 4.585, 14.948], [3.976, 5.227, 10.339], [2.14, 1.703, 5.919], [0.299, 3.067, 15.799], [9.954, 10.368, 14.437], [4.805, 9.402, 8.844], [7.857, 9.764, 5.975], [9.018, 3.192, 9.13], [2.9, 8.95, 12.472], [8.753, 5.523, 7.847], [1.642, 5.239, 5.433], [3.41, 2.314, 11.519], [5.622, 3.816, 6.169], [9.032, 7.354, 6.012], [8.516, 5.862, 6.283], [9.788, 2.814, 14.485], [4.952, 2.414, 6.517], [1.961, 8.798, 13.845], [9.152, 8.893, 6.441], [4.192, 6.049, 6.012], [2.104, 0.169, 5.367], [2.278, 7.878, 5.326], [9.487, 4.816, 5.422], [2.774, 1.894, 10.092], [9.589, 0.65, 9.916], [5.515, 5.344, 6.684], [2.284, 7.912, 8.409], [5.174, 9.662, 10.394], [2.138, 6.531, 7.586], [2.01, 1.713, 7.555], [8.466, 1.739, 9.362], [8.957, 9.734, 9.477], [0.548, 6.513, 10.606], [6.511, 2.994, 11.262], [3.814, 0.082, 8.435], [1.738, 9.137, 7.512], [0.142, 5.215, 9.66], [10.237, 1.408, 13.795], [9.774, 6.943, 11.413], [4.991, 2.483, 11.383], [3.753, 10.217, 13.093], [0.465, 4.179, 5.847], [3.65, 2.209, 5.57], [3.166, 1.162, 12.633], [7.346, 10.214, 23.202], [2.098, 3.202, 23.22], [7.636, 8.438, 19.08], [2.098, 10.207, 23.208], [4.541, 6.699, 23.269], [2.406, 8.468, 19.167], [5.97, 3.203, 21.728], [9.785, 3.206, 23.266], [7.345, 3.21, 23.196], [0.725, 10.208, 21.736], [9.787, 6.71, 23.26], [5.104, 6.854, 15.764], [8.742, 10.163, 19.379], [8.789, 3.213, 19.484], [1.092, 1.487, 17.734], [4.981, 3.15, 17.759], [7.639, 4.9, 19.143], [2.098, 6.71, 23.218], [4.541, 3.197, 23.264], [0.727, 3.209, 21.745], [2.384, 4.973, 19.087], [8.758, 6.617, 19.131], [10.11, 4.957, 21.45], [4.982, 10.193, 18.026], [2.134, 8.455, 21.256], [1.001, 10.217, 19.594], [6.231, 10.137, 19.613], [0.999, 3.27, 19.59], [7.382, 8.457, 21.251], [10.296, 6.912, 17.804], [10.109, 8.459, 21.444], [1.0, 6.688, 19.556], [2.137, 4.96, 21.263], [8.64, 8.458, 22.833], [3.39, 1.45, 22.841], [7.656, 1.429, 19.144], [3.504, 6.699, 19.358], [7.384, 4.965, 21.247], [2.436, 1.469, 19.192], [4.541, 10.2, 23.266], [9.006, 8.529, 17.476], [9.787, 10.208, 23.259], [8.637, 1.458, 22.83], [7.381, 1.458, 21.244], [1.048, 8.494, 17.692], [6.236, 6.733, 19.537], [10.109, 1.461, 21.446], [4.854, 1.451, 21.444], [3.808, 8.521, 17.648], [6.324, 5.035, 17.57], [4.859, 4.954, 21.453], [3.39, 8.449, 22.842], [6.218, 3.234, 19.479], [4.936, 6.749, 17.871], [8.637, 4.957, 22.833], [10.233, 10.215, 17.903], [5.972, 10.203, 21.734], [0.935, 4.997, 17.537], [3.512, 3.188, 19.263], [2.151, 7.368, 14.552], [2.134, 1.462, 21.256], [4.858, 8.451, 21.451], [6.326, 8.548, 17.521], [7.347, 6.709, 23.212], [5.632, 3.197, 15.765], [0.728, 6.708, 21.741], [5.976, 6.704, 21.738], [3.393, 4.951, 22.846], [10.208, 3.115, 17.98], [0.168, 10.452, 15.884], [3.556, 10.263, 19.45], [7.632, 5.762, 14.684], [6.261, 1.341, 17.685], [8.771, 4.495, 17.303], [2.733, 3.666, 12.049], [8.31, 2.691, 15.104], [7.452, 7.949, 15.211], [10.15, 6.634, 15.802], [6.812, 1.327, 14.124], [2.038, 1.395, 15.705], [7.038, 7.657, 13.018], [0.447, 9.313, 13.625], [8.25, 5.692, 12.528], [3.746, 1.384, 17.384], [8.388, 10.066, 14.43], [6.315, 8.584, 11.555], [3.723, 6.106, 14.687], [9.068, 1.455, 17.667], [0.673, 5.086, 15.31], [3.796, 4.98, 17.541], [6.039, 7.004, 10.362], [7.29, 4.309, 15.841]]}, "run_times": ["melt and quench of 2 cells with the learned potential PET-MAD, 64 runs (164 atoms): 2,916 to 5,098 s each on 4 vCPUs (AMD EPYC, Intel Xeon).", "r²SCAN relaxation, 128 runs (164 atoms): 119 to 1,020 s each on 16 vCPUs (AMD EPYC, Intel Xeon).", "HSE06 single point, 2 runs (164 atoms): 821 to 843 s each on 16 vCPUs (Intel Xeon)."]}